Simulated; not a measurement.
{"formula": "RhGa12Al6", "space_group": "P-1", "property": "Bader charges", "method": {"name": "r²SCAN, with Bader's analysis of the density", "program": "our DFT code", "known_error": "In our tests on over 100 crystals, our DFT code's and VASP's mean charges of an element differed by 0.01 e in the median, and by about 0.3 e at most, in perchlorates, where our DFT code's match a calculation with all the electrons."}, "notes": ["Sites are numbered by element in the order of the structure's list, and are given only where an element's atoms differ by 0.05 e or more.", "A Bader charge is not an oxidation state: in a salt it's usually smaller, and in an alloy it also counts how the atoms share the space.", "Our own script averages the atoms' charges, and gives any maximum of the density on a bond between two like atoms of a non-metal or metalloid to those atoms.", "Electrons between the atoms, as in an electride, count as an atom's unless the density has a maximum there."], "values": {"mean_charges_e": {"Rh": -3.31, "Ga": -0.31, "Al": 1.16}, "charges_of_unlike_sites_e": {"Ga1": -0.43, "Ga2": -0.19, "Ga3": -0.54, "Ga4": -0.16, "Ga5": -0.21, "Ga6": -0.3, "Al1": 1.08, "Al2": 1.23, "Al3": 1.17}, "mean_basin_volumes_Å3": {"Rh": 31.4, "Ga": 19.6, "Al": 11.6}}, "structure": {"cell": {"a": 5.439, "b": 8.12, "c": 8.126, "alpha": 100.23, "beta": 99.82, "gamma": 102.44}, "sites": [["Rh", "1a", 0, 0, 0], ["Ga", "2i", 0.1169, 0.2054, 0.5263], ["Ga", "2i", 0.2163, 0.5056, 0.4133], ["Ga", "2i", 0.2534, 0.5202, 0.765], ["Ga", "2i", 0.2678, 0.533, 0.0949], ["Ga", "2i", 0.323, 0.8813, 0.1776], ["Ga", "2i", 0.3953, 0.84, 0.4977], ["Al", "2i", 0.2054, 0.85, 0.7847], ["Al", "2i", 0.2458, 0.2166, 0.8608], ["Al", "2i", 0.3231, 0.2328, 0.226]], "relaxed_in": "r²SCAN", "starting_structure": "a calculated one from the Alexandria database"}, "ground_state": {"method": "r²SCAN", "program": "our DFT code", "energy_above_hull_meV_per_atom": 106, "magnetic_order": "none"}, "run_times": {"this_property": ["Our DFT code, r²SCAN single point with Bader charges (19 atoms, 288 k-points): 95 s on 16 vCPUs (Intel Xeon)."]}}